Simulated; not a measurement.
{"material": "Ge/Si₀.₀₆₂₅Ge₀.₈₁₂₅Sn₀.₁₂₅ on Ge(001)", "family": "junctions of silicon, germanium and tin", "design": {"substrate": "Ge", "face": "001", "first": "Ge", "second": "Si0.0625Ge0.8125Sn0.125"}, "junction": "Ge/Si₀.₀₆₂₅Ge₀.₈₁₂₅Sn₀.₁₂₅ on Ge(001)", "substrate": "Ge", "face": "001", "method": "VASP. Each layer is strained to the substrate's lattice and relaxed in r²SCAN+rVV10. Its band edges are HSE06's, plus the shift that spin–orbit coupling gives the valence edge in r²SCAN. A superlattice of the two, relaxed in r²SCAN, lines them up. An alloy's conduction edge is the centre of its lowest unfolded valley. Its valence edge comes from the centre of its cell's three top levels, split again by the standard three-band formula, with its parents' calculated splitting under this strain and the cell's own strength of spin–orbit coupling.", "check_against_measurements": {"summary": "Against 19 measured junctions on (001), the barrier for holes missed by 0.10 eV on average, which passed narrowly. Most were measured by only one laboratory each, 17 have pure silicon as one side, and only three differ in tin, by up to 10%. The four barriers for electrons all join silicon to alloys with at most 35% germanium, so those in germanium-rich or tin alloys are unchecked, as are junctions of germanium with its tin alloys, the (110) face and the gaps.", "properties": {"barrier for holes": {"bar": "met", "least_change_taken_as_resolved": "0.2 eV"}, "barrier for electrons": {"bar": "missed, with only four measured junctions against the six needed, though those were 0.05 eV off on average", "least_change_taken_as_resolved": "0.2 eV"}}}, "limits": "The atoms are at rest and the interfaces abrupt. Each layer is taken as coherent and uniform, whether or not it could be grown so. This method's gaps are mostly too small, by up to about 0.3 eV in cubic III–V compounds, 0.5 in cubic II–VI ones and 0.9 in ZnO, so it can close a narrow gap that is really open. Against the centre of the top levels in cells of 256 atoms, in r²SCAN without spin–orbit coupling, an alloy's valence edge was mostly within 0.04 eV, but up to 0.12 too low in alloys of very unlike anions, whose highest, partly localised level lay up to 0.18 above it. The small cell also mixes the valleys, so the conduction edge can lie 0.3 eV above the cell's lowest level, and is then uncertain by about 0.1.", "definition": "A barrier is the step in energy that a carrier meets in passing from the first layer into the second, as the mean of the superlattice's two interfaces. For electrons it is the second layer's conduction edge less the first's, and for holes the first layer's valence edge less the second's.", "barriers_eV": {"HSE06": {"electrons": -0.037, "holes": -0.171}, "HSE06 with spin–orbit coupling": {"electrons": -0.037, "holes": -0.193}}, "alignment_as_calculated": "of type I, with both carriers in the second layer, though its smaller barrier is near enough to zero for the method's error to change the type", "first_layer": {"material": "Ge", "cell": "four atoms", "unstrained_a_by_Vegards_law_A": 5.65, "mean_strain_in_plane_percent": 0.0, "strain_along_growth_axis_percent": 0.0, "mean_tensile_stress_in_plane_GPa": -0.0, "mean_bond_lengths_A": {"Ge–Ge": 2.447}, "band_gap_eV": {"HSE06": 0.812, "HSE06 with spin–orbit coupling": 0.716}, "HSE06_valleys_above_conduction_edge_eV": {"L": [-0.0, -0.0, 0.0, 0.0], "Γ": [0.09], "Δ": [0.24, 0.24, 0.24], "X": [0.44, 0.44, 0.44]}, "r2SCAN_splitting_of_top_two_valence_bands_eV": 0.0, "structure_before_relaxing": {"cell_A": [[3.995, 0.0, 0.0], [0.0, 3.995, 0.0], [0.0, 0.0, 5.65]], "symbols": ["Ge", "Ge", "Ge", "Ge"], "positions_A": [[0.0, 0.0, 0.706], [1.998, 0.0, 2.119], [1.998, 1.998, 3.531], [0.0, 1.998, 4.944]]}, "structure_after_relaxing": {"cell_A": [[3.995, 0.0, 0.0], [0.0, 3.995, 0.0], [0.0, 0.0, 5.65]], "symbols": ["Ge", "Ge", "Ge", "Ge"], "positions_A": [[0.0, 0.0, 0.706], [1.998, 0.0, 2.119], [1.998, 1.998, 3.531], [0.0, 1.998, 4.944]]}}, "second_layer": {"material": "Si0.0625Ge0.8125Sn0.125", "cell": "one special quasirandom structure of 32 atoms", "unstrained_a_by_Vegards_law_A": 5.747, "mean_strain_in_plane_percent": -1.69, "strain_along_growth_axis_percent": 1.36, "mean_tensile_stress_in_plane_GPa": -2.5, "mean_bond_lengths_A": {"Ge–Ge": 2.448, "Ge–Sn": 2.572, "Si–Ge": 2.41, "Si–Sn": 2.526, "Sn–Sn": 2.699}, "band_gap_eV": {"HSE06": 0.604, "HSE06 with spin–orbit coupling": 0.486}, "HSE06_valleys_above_conduction_edge_eV": {"L": [0.04, 0.0, 0.01, 0.03], "Γ": [0.09], "Δ": [0.14, 0.14, 0.38], "X": [0.24, 0.28, 0.48]}, "splitting_of_top_two_valence_bands_from_its_parents_under_this_strain_eV": 0.125, "small_cells_own_highest_level_above_the_valence_edge_eV": 0.011, "structure_before_relaxing": {"cell_A": [[7.99, 0.0, 0.0], [0.0, 7.99, 0.0], [0.0, 0.0, 11.679]], "symbols": ["Ge", "Ge", "Ge", "Ge", "Ge", "Ge", "Ge", "Ge", "Ge", "Ge", "Ge", "Ge", "Ge", "Ge", "Ge", "Ge", "Ge", "Ge", "Si", "Ge", "Ge", "Sn", "Sn", "Ge", "Ge", "Ge", "Ge", "Sn", "Ge", "Si", "Ge", "Sn"], "positions_A": [[0.0, 0.0, 0.73], [1.998, 0.0, 2.19], [1.998, 1.998, 3.65], [0.0, 1.998, 5.11], [0.0, 0.0, 6.57], [1.998, 0.0, 8.03], [1.998, 1.998, 9.49], [0.0, 1.998, 10.949], [0.0, 3.995, 0.73], [1.998, 3.995, 2.19], [1.998, 5.993, 3.65], [0.0, 5.993, 5.11], [0.0, 3.995, 6.57], [1.998, 3.995, 8.03], [1.998, 5.993, 9.49], [0.0, 5.993, 10.949], [3.995, 0.0, 0.73], [5.993, 0.0, 2.19], [5.993, 1.998, 3.65], [3.995, 1.998, 5.11], [3.995, 0.0, 6.57], [5.993, 0.0, 8.03], [5.993, 1.998, 9.49], [3.995, 1.998, 10.949], [3.995, 3.995, 0.73], [5.993, 3.995, 2.19], [5.993, 5.993, 3.65], [3.995, 5.993, 5.11], [3.995, 3.995, 6.57], [5.993, 3.995, 8.03], [5.993, 5.993, 9.49], [3.995, 5.993, 10.949]]}, "structure_after_relaxing": {"cell_A": [[7.99, 0.0, 0.0], [0.0, 7.99, 0.0], [0.0, 0.0, 11.65]], "symbols": ["Ge", "Ge", "Ge", "Ge", "Ge", "Ge", "Ge", "Ge", "Ge", "Ge", "Ge", "Ge", "Ge", "Ge", "Ge", "Ge", "Ge", "Ge", "Si", "Ge", "Ge", "Sn", "Sn", "Ge", "Ge", "Ge", "Ge", "Sn", "Ge", "Si", "Ge", "Sn"], "positions_A": [[0.011, -0.003, 0.729], [1.968, 0.015, 2.211], [1.982, 2.022, 3.649], [-0.016, 2.02, 5.051], [0.09, 0.009, 6.415], [1.952, 0.044, 7.993], [1.975, 2.002, 9.499], [0.095, 2.007, 11.02], [0.029, 3.987, 0.752], [1.966, 3.981, 2.206], [1.914, 5.974, 3.551], [0.028, 5.972, 5.05], [-0.012, 3.987, 6.522], [1.969, 3.962, 8.005], [1.918, 5.999, 9.378], [0.015, 5.967, 10.926], [3.988, 0.065, 0.833], [6.027, 0.06, 2.21], [6.012, 2.003, 3.661], [4.012, 2.029, 5.062], [3.884, 0.092, 6.522], [6.017, -0.056, 7.929], [5.996, 2.094, 9.561], [3.888, 2.012, 11.035], [3.97, 3.928, 0.857], [6.026, 3.942, 2.209], [6.078, 5.997, 3.566], [3.972, 5.978, 5.065], [4.017, 3.925, 6.629], [6.03, 4.028, 7.937], [6.086, 5.865, 9.428], [3.994, 5.974, 10.934]]}}, "superlattice_before_relaxing": {"cell_A": [[7.99, 0.0, 0.0], [0.0, 7.99, 0.0], [0.0, 0.0, 34.425]], "symbols": ["Ge", "Ge", "Ge", "Ge", "Ge", "Ge", "Ge", "Ge", "Ge", "Ge", "Ge", "Ge", "Ge", "Ge", "Ge", "Ge", "Ge", "Ge", "Ge", "Ge", "Ge", "Ge", "Ge", "Ge", "Ge", "Ge", "Ge", "Ge", "Ge", "Ge", "Ge", "Ge", "Ge", "Ge", "Ge", "Ge", "Ge", "Ge", "Ge", "Ge", "Ge", "Ge", "Ge", "Ge", "Ge", "Ge", "Ge", "Ge", "Ge", "Ge", "Ge", "Ge", "Ge", "Ge", "Ge", "Ge", "Ge", "Ge", "Ge", "Ge", "Ge", "Ge", "Ge", "Ge", "Ge", "Ge", "Si", "Ge", "Ge", "Sn", "Sn", "Ge", "Ge", "Ge", "Ge", "Sn", "Ge", "Si", "Ge", "Sn", "Ge", "Ge", "Ge", "Ge", "Ge", "Ge", "Ge", "Ge", "Ge", "Ge", "Si", "Ge", "Ge", "Ge", "Ge", "Sn"], "positions_A": [[7.99, 7.99, 0.706], [1.998, 7.99, 2.119], [1.998, 1.998, 3.531], [7.99, 1.998, 4.944], [7.99, 7.99, 6.356], [1.998, 7.99, 7.769], [1.998, 1.998, 9.181], [7.99, 1.998, 10.594], [7.99, 7.99, 12.006], [1.998, 7.99, 13.419], [1.998, 1.998, 14.831], [7.99, 1.998, 16.244], [7.99, 3.995, 0.706], [1.998, 3.995, 2.119], [1.998, 5.993, 3.531], [7.99, 5.993, 4.944], [7.99, 3.995, 6.356], [1.998, 3.995, 7.769], [1.998, 5.993, 9.181], [7.99, 5.993, 10.594], [7.99, 3.995, 12.006], [1.998, 3.995, 13.419], [1.998, 5.993, 14.831], [7.99, 5.993, 16.244], [3.995, 7.99, 0.706], [5.993, 7.99, 2.119], [5.993, 1.998, 3.531], [3.995, 1.998, 4.944], [3.995, 7.99, 6.356], [5.993, 7.99, 7.769], [5.993, 1.998, 9.181], [3.995, 1.998, 10.594], [3.995, 7.99, 12.006], [5.993, 7.99, 13.419], [5.993, 1.998, 14.831], [3.995, 1.998, 16.244], [3.995, 3.995, 0.706], [5.993, 3.995, 2.119], [5.993, 5.993, 3.531], [3.995, 5.993, 4.944], [3.995, 3.995, 6.356], [5.993, 3.995, 7.769], [5.993, 5.993, 9.181], [3.995, 5.993, 10.594], [3.995, 3.995, 12.006], [5.993, 3.995, 13.419], [5.993, 5.993, 14.831], [3.995, 5.993, 16.244], [0.011, 7.987, 17.679], [1.968, 0.015, 19.161], [1.982, 2.022, 20.599], [7.975, 2.02, 22.001], [0.09, 0.009, 23.365], [1.952, 0.044, 24.943], [1.975, 2.002, 26.449], [0.095, 2.007, 27.97], [0.029, 3.987, 17.702], [1.966, 3.981, 19.156], [1.914, 5.974, 20.501], [0.028, 5.972, 22.0], [7.979, 3.987, 23.472], [1.969, 3.962, 24.955], [1.918, 5.999, 26.328], [0.015, 5.967, 27.876], [3.988, 0.065, 17.783], [6.027, 0.06, 19.16], [6.012, 2.003, 20.611], [4.012, 2.029, 22.012], [3.884, 0.092, 23.472], [6.017, 7.935, 24.879], [5.996, 2.094, 26.511], [3.888, 2.012, 27.985], [3.97, 3.928, 17.807], [6.026, 3.942, 19.159], [6.078, 5.997, 20.516], [3.972, 5.978, 22.015], [4.017, 3.925, 23.579], [6.03, 4.028, 24.887], [6.086, 5.865, 26.378], [3.994, 5.974, 27.884], [0.011, 7.987, 29.329], [1.968, 0.015, 30.811], [1.982, 2.022, 32.249], [7.975, 2.02, 33.651], [0.029, 3.987, 29.352], [1.966, 3.981, 30.806], [1.914, 5.974, 32.151], [0.028, 5.972, 33.65], [3.988, 0.065, 29.433], [6.027, 0.06, 30.81], [6.012, 2.003, 32.261], [4.012, 2.029, 33.662], [3.97, 3.928, 29.457], [6.026, 3.942, 30.809], [6.078, 5.997, 32.166], [3.972, 5.978, 33.664]]}, "superlattice_after_relaxing": {"cell_A": [[7.99, 0.0, 0.0], [0.0, 7.99, 0.0], [0.0, 0.0, 34.425]], "symbols": ["Ge", "Ge", "Ge", "Ge", "Ge", "Ge", "Ge", "Ge", "Ge", "Ge", "Ge", "Ge", "Ge", "Ge", "Ge", "Ge", "Ge", "Ge", "Ge", "Ge", "Ge", "Ge", "Ge", "Ge", "Ge", "Ge", "Ge", "Ge", "Ge", "Ge", "Ge", "Ge", "Ge", "Ge", "Ge", "Ge", "Ge", "Ge", "Ge", "Ge", "Ge", "Ge", "Ge", "Ge", "Ge", "Ge", "Ge", "Ge", "Ge", "Ge", "Ge", "Ge", "Ge", "Ge", "Ge", "Ge", "Ge", "Ge", "Ge", "Ge", "Ge", "Ge", "Ge", "Ge", "Ge", "Ge", "Si", "Ge", "Ge", "Sn", "Sn", "Ge", "Ge", "Ge", "Ge", "Sn", "Ge", "Si", "Ge", "Sn", "Ge", "Ge", "Ge", "Ge", "Ge", "Ge", "Ge", "Ge", "Ge", "Ge", "Si", "Ge", "Ge", "Ge", "Ge", "Sn"], "positions_A": [[7.973, 7.989, 0.667], [1.981, 8.014, 2.101], [1.971, 1.997, 3.547], [7.995, 1.998, 4.991], [7.994, 7.977, 6.375], [2.002, 7.987, 7.787], [1.999, 2.0, 9.201], [7.994, 2.002, 10.623], [7.995, 7.991, 12.038], [2.002, 7.987, 13.461], [2.009, 2.0, 14.868], [7.98, 1.995, 16.245], [7.979, 3.989, 0.655], [1.982, 3.968, 2.096], [2.002, 5.99, 3.496], [7.997, 5.991, 4.932], [7.995, 4.008, 6.376], [2.002, 4.001, 7.787], [2.002, 5.993, 9.205], [7.993, 5.994, 10.62], [7.994, 4.001, 12.044], [2.003, 4.007, 13.465], [1.998, 5.999, 14.9], [7.978, 6.003, 16.314], [4.012, 8.087, 0.741], [6.011, 8.01, 2.134], [6.021, 1.999, 3.564], [3.992, 1.998, 4.942], [3.994, 7.989, 6.359], [5.991, 7.987, 7.784], [5.994, 2.0, 9.202], [3.995, 2.001, 10.622], [3.992, 7.988, 12.033], [5.99, 7.988, 13.442], [5.981, 1.994, 14.848], [4.005, 1.996, 16.294], [4.008, 3.892, 0.728], [6.011, 3.971, 2.121], [5.99, 5.988, 3.52], [3.991, 5.991, 4.935], [3.993, 3.997, 6.36], [5.991, 4.001, 7.784], [5.991, 5.994, 9.206], [3.995, 5.994, 10.619], [3.994, 4.003, 12.038], [5.99, 4.005, 13.455], [5.994, 6.004, 14.876], [4.01, 6.004, 16.312], [-0.008, 8.032, 17.705], [1.983, 0.033, 19.129], [2.01, 2.038, 20.559], [7.981, 2.027, 21.952], [0.095, 0.016, 23.331], [1.948, 0.046, 24.925], [1.974, 2.002, 26.431], [0.099, 2.01, 27.957], [-0.025, 3.963, 17.678], [1.981, 3.967, 19.059], [1.909, 5.961, 20.434], [0.043, 5.969, 21.975], [7.983, 3.983, 23.445], [1.968, 3.96, 24.937], [1.916, 5.997, 26.308], [0.019, 5.96, 27.859], [4.005, 0.012, 17.738], [6.01, 0.052, 19.165], [5.988, 2.007, 20.593], [4.011, 2.035, 22.008], [3.876, 0.086, 23.451], [6.018, 7.932, 24.854], [5.994, 2.095, 26.496], [3.88, 2.016, 27.974], [4.018, 3.993, 17.711], [6.008, 3.958, 19.159], [6.08, 5.999, 20.523], [3.952, 5.973, 21.985], [4.015, 3.932, 23.566], [6.033, 4.027, 24.864], [6.088, 5.86, 26.36], [3.99, 5.966, 27.867], [0.011, 7.982, 29.303], [1.963, -0.0, 30.787], [1.972, 1.977, 32.256], [7.955, 1.987, 33.661], [0.044, 3.987, 29.351], [1.962, 3.985, 30.853], [1.911, 6.005, 32.197], [-0.022, 5.996, 33.655], [3.986, 0.061, 29.411], [6.029, 0.056, 30.778], [6.019, 1.992, 32.232], [4.03, 1.987, 33.629], [3.953, 3.928, 29.461], [6.028, 3.931, 30.783], [6.075, 5.99, 32.122], [4.014, 5.995, 33.671]]}, "run_times": ["r²SCAN+rVV10 relaxation of a strained layer in VASP, 2 runs (4 to 32 atoms): 76 to 1,624 s each on 16 vCPUs (AMD EPYC, Intel Xeon).", "r²SCAN and HSE06 levels of a strained layer in VASP, 2 runs (4 to 32 atoms): 237 to 3,253 s each on 16 vCPUs (Intel Xeon).", "r²SCAN levels of a strained layer, without and with spin–orbit coupling, in VASP, 2 runs (4 to 32 atoms): 44 to 940 s each on 16 vCPUs (AMD EPYC, Intel Xeon).", "r²SCAN relaxation of the superlattice in VASP (96 atoms): 1,520 s on 60 vCPUs (Intel Xeon)."]}